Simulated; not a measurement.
{"formula": "Ba3MgTa2O9", "space_group": "P-3m1", "property": "relaxed structure and ground state", "method": {"name": "PBEsol", "program": "dft", "in_general": "The crystal is relaxed with density functional theory in a plane-wave PAW code, using PBEsol, a GGA functional, with spin. DFT starts from a learned potential's guess (PET-MAD or PET-OMat) where that lies near the starting structure, and from the starting structure too where the guess goes far. A few collinear magnetic orders are tried wherever a moment survives, and the relaxation keeps the starting symmetry unless such an order lowers it. All this is at 0 K, for perfectly ordered crystals, without zero-point energy, spin–orbit coupling, a Hubbard U or long-range dispersion forces."}, "values": {"volume_Å3_per_atom": 13.5, "density_g_per_cm3": 7.73, "formation_energy_eV_per_atom": -3.112, "band_gap_eV": 3.36, "least_direct_gap_eV": 3.51, "magnetic_order": "none"}, "structure": {"cell": {"a": 5.751, "c": 7.068}, "sites": [["Ba", "1a", 0, 0, 0], ["Ba", "2d", "1/3", "2/3", 0.3367], ["Mg", "1b", 0, 0, 0.5], ["Ta", "2d", "1/3", "2/3", 0.8232], ["O", "3e", 0.5, 0, 0], ["O", "6i", 0.1712, 0.8288, 0.6747]], "relaxed_in": "PBEsol", "starting_structure": "a measured one from the Crystallography Open Database", "before_relaxation": {"space_group": "P-3m1", "cell": {"a": 5.774, "c": 7.094}, "sites": [["Ba", "1a", 0, 0, 0], ["Ba", "2d", "1/3", "2/3", 0.335], ["Mg", "1b", 0, 0, 0.5], ["Ta", "2d", "1/3", "2/3", 0.8224], ["O", "3e", 0.5, 0, 0], ["O", "6i", 0.1708, 0.8292, 0.6748]]}}, "measured": ["Measured at an unlisted temperature: a = 5.774 Å and c = 7.094 Å (Lufaso, Chemistry of Materials, 2004; COD 4000400). The relaxed volume is 1.2% smaller. In the measured cell, the relaxed fractional coordinates put every atom within 0.02 Å of its measured place."], "notes_on_the_results": {"notes": ["Relaxed Ba₃MgTa₂O₉: space group P-3m1, 15 atoms in the primitive cell, 13.50 Å³ per atom, 7.73 g/cm³", "Neighbours: Ba1 has 12 O (6 at 2.86 and 6 at 2.88 Å) [BaO₁₂ cuboctahedron]. Ba2 has 12 O (9 at 2.88 and 3 at 2.90 Å) [BaO₁₂ cuboctahedron]. Mg has 6 O at 2.11 Å [MgO₆ octahedron]. Ta has 6 O (3 at 1.93 and 3 at 2.08 Å) [TaO₆ octahedron]. O1 has 2 Ta at 2.08 Å (180° apart) and 4 Ba (2 at 2.88 and 2 at 2.90 Å). O2 has 1 Ta at 1.93 Å, 1 Mg at 2.11 Å and 4 Ba (1 at 2.86 and 3 at 2.88 Å). The shortest Ba–Ta distance is 3.44 Å and Ba–Mg 3.52 Å.", "Formation energy: −3.112 eV per atom, from bcc Ba (space group Im-3m), hcp Mg (space group P6_3/mmc), bcc Ta (space group Im-3m) and O₂ molecules.", "Magnetism: no moments survive from a start with parallel spins.", "Band gap (PBEsol): 3.36 eV, indirect, from A to Γ. The least direct gap is 3.51 eV, at Γ."]}, "run_times": {"this_calculation": ["PBEsol single point, 2 runs (15 atoms): 5 s (243 k-points) and 7 s (4×4×4 k-mesh, spin-polarised) on 4 vCPUs (AMD EPYC).", "PBEsol relaxation (15 atoms, 4×4×4 k-mesh, 8 steps): 29 s on 4 vCPUs (Intel Xeon).", "PBEsol single point with band energies, 2 runs (15 atoms, 4×4×4 k-mesh): 5 s (bands at 7 k-points) and 6 s (bands at 39 k-points) on 4 vCPUs (AMD EPYC).", "Together these used 3.5 vCPU-minutes."]}}